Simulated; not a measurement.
{"series": "Films of CoGe (space group C2/m) with diffuse faces", "what_changes": "the face and the current's direction", "about": "These values are gathered from the members' own records, and the series may have further members that aren't given here. A pair of members is compared in the methods that have both. The methods disagree on it if two put it in opposite orders, each by more than any stated margin, and it's otherwise too close to tell if one is within that margin. Signs are counted likewise. A percentage is null where the mean size is within the margin. Agreement between methods doesn't show that they're right.", "quantities": [{"quantity": "the resistivity at 10 nm and 295 K, in µΩ cm", "methods_and_checks": ["Plane-wave PAW DFT, on perfect crystals, each at its functional's own 0 K lattice. Each film or square line is a flawless single crystal at 295 K, with the bulk's bands, and with walls that are assumed to scatter every electron diffusely. Grain boundaries, liners, surface states and confinement are left out, so the narrowest widths only show that model's limit. It's solved in the relaxation-time approximation, in which each state takes the transport time of the nearest patch of the Fermi surface in the bulk's full Boltzmann solution for scattering by phonons. A mean is over 192 evenly spread orientations, as for long grains in series. This model passed its lab check on elemental metals' films. With diffuse faces the main method differed from 16 measured rises in resistivity of thin single-crystal films, of 6 elemental metals and nearly all from one laboratory, by 39% on average (12 too low), where our limit for passing is 50%, and gave about half of the one magnet's. It differed from 12 less certain values by a factor of 1.5 on average. An earlier study of this model missed a stricter limit on more films. Lines are unchecked. No compound has a firm check. The indices count a conventional cell whose a, b and c are 11.61, 3.71 and 4.87 Å, and whose β is 99.4°."], "members": [{"member": "(001), with the current along [010]", "r²SCAN": 7.29, "PBEsol": 7.71, "RPBE": 8.57}, {"member": "(001), with the current at right angles to [010]", "r²SCAN": 60.3, "PBEsol": 57.5, "RPBE": 66.7}, {"member": "(100), with the current along [010]", "r²SCAN": 7.37, "PBEsol": 7.86, "RPBE": 8.71}, {"member": "(100), with the current at right angles to [010]", "r²SCAN": 42.9, "PBEsol": 48.3, "RPBE": 49.4}, {"member": "(010), with the current along [001]", "r²SCAN": 50.2, "PBEsol": 56.9, "RPBE": 57.6}, {"member": "(010), with the current at right angles to [001]", "r²SCAN": 82.9, "PBEsol": 77.7, "RPBE": 90.8}, {"member": "(110), with the current along [001]", "r²SCAN": 49.8, "PBEsol": 56.4, "RPBE": 57.1}, {"member": "(110), with the current at right angles to [001]", "r²SCAN": 74.4, "PBEsol": 69.8, "RPBE": 81.4}, {"member": "(101), with the current along [010]", "r²SCAN": 7.26, "PBEsol": 7.68, "RPBE": 8.53}, {"member": "(101), with the current at right angles to [010]", "r²SCAN": 58.4, "PBEsol": 55.7, "RPBE": 63.3}, {"member": "(011), with the current along [01-1]", "r²SCAN": 36.8, "PBEsol": 40.0, "RPBE": 41.3}, {"member": "(011), with the current at right angles to [01-1]", "r²SCAN": 77.2, "PBEsol": 72.8, "RPBE": 84.6}, {"member": "(111), with the current along [1-10]", "r²SCAN": 70.5, "PBEsol": 66.3, "RPBE": 76.8}, {"member": "(111), with the current at right angles to [1-10]", "r²SCAN": 37.9, "PBEsol": 41.0, "RPBE": 42.3}], "agreement": {"margin": 0.4, "all methods": {"on_each_member's_sign": {"agree": 14, "disagree": 0}, "on_each_pair's_order": {"agree": 85, "disagree": 2, "too_close_to_tell": 4}}, "PBEsol against r²SCAN": {"on_each_member's_sign": {"agree": 14, "disagree": 0}, "on_each_pair's_order": {"agree": 85, "disagree": 2, "too_close_to_tell": 4}, "mean_difference": 0.174, "mean_absolute_difference_as_percent_of_the_mean_size": 7.6, "mean_absolute_difference_in_changes_between_members_as_percent_of_their_mean_size": 16.6}, "RPBE against r²SCAN": {"on_each_member's_sign": {"agree": 14, "disagree": 0}, "on_each_pair's_order": {"agree": 87, "disagree": 0, "too_close_to_tell": 4}, "mean_difference": 5.28, "mean_absolute_difference_as_percent_of_the_mean_size": 11.1, "mean_absolute_difference_in_changes_between_members_as_percent_of_their_mean_size": 8.9}}}]}